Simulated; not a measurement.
{"material": "TiPt₈ on In₂AsP(001)", "family": "metallic compounds on III–V and II–VI semiconductors", "design": {"semiconductor": "In2AsP", "face": "(001)", "contact": "TiPt8"}, "name": "TiPt₈ on In₂AsP(001)", "semiconductor": "In2AsP", "semiconductor_face": "(001)", "contact": "TiPt8", "contact_structure": "relaxed from COD 1522696", "contact_space_group": "I4/mmm", "spin": "none, so any magnetic order is left out", "terminating_element": null, "segregated_element": null, "method": "Periodic cells of alternating semiconductor and contact, each with two interfaces and its own orientation of the contact, which takes the strain. The learned potential PET-MAD chose each cell's endings and arrangement. Our DFT code then relaxed all but the semiconductor's middle in r²SCAN (PAW, 480 eV). A barrier joins r²SCAN's Fermi level to the bulk's HSE06 band edges through the electrostatic potential in that middle, with spin–orbit coupling in the valence edge. It and the interface energy are means of the cell's two interfaces. The interface energy is against the bulk semiconductor and the strained contact, whose strain energy is the learned potential's, at the chemical potentials given, which are in the middle of any range that is left free, and against the pure element for any added atoms. That with no reservoir has each cell at the potentials that favour it least, of those that the two crystals allow with the difference between the two mixed elements held as given. A relaxation has settled once its forces are under 0.12 eV/Å and the next step promises under 0.03 eV, or once they are under 0.35 eV/Å and two steps have gained under 0.03 eV.", "check_against_measurements": {"summary": "This method failed its comparison with measurements on such contacts. Against 47 published barriers of cleanly laid contacts on III–V crystals, nearly all pure metals and two on an antimony-covered face, it was 0.30 eV off (root mean square), and 0.19 eV too low on average. The difference between two contacts on one crystal was 0.22 eV off, which is worse than the 0.17 eV of predicting none, though the difference between two semiconductors under one metal did beat that. These compounds, the ordered alloys and interface energies are unchecked. So these values are this method's, and aren't known to be a real contact's.", "properties": {}}, "notes": ["with one cell, the barrier is that of the arrangement found, and another search could give a different one", "arsenic's chemical potential is against its layers as r²SCAN relaxed them, which lie much further apart than in grey arsenic", "every interface is clean and at 0 K; the search lets the outer 3 to 4 Å of each crystal mix, which for a reactive metal can take up most or all of the contact, as that may be only 11 Å thick", "the search is short and can miss the lowest arrangement, and the barriers have no image lowering or band bending", "the k-mesh is shifted to leave out the zone's centre, so states at a band's very edge aren't sampled; a negative barrier means that the Fermi level lies in the band, and its size is rough", "VASP supplied the band edges' small steps from the k-mesh to the true extrema, and the spin–orbit shift", "the two mixed elements' chemical potentials differ as the energies of formation of InAs and InP do, or as nearly as the contact allows", "In₂AsP is an ordered crystal, which stands for the alloy with equal parts"], "caution": "Some of these results are doubtful; see the notes after them.", "electron_barrier_eV": 0.15, "hole_barrier_eV": 0.6, "hse06_band_gap_eV": 0.75, "interface_energy_J_per_m2": 0.12, "interface_energy_with_no_reservoir_J_per_m2": 0.25, "values_are": "means over the cells", "cells_without_a_result": 0, "barrier_standard_error_eV": 0.16, "barrier_standard_error_is": "from the difference between a cell's two interfaces", "chemical_potentials_against_the_elements_eV": {"In": -0.37, "As": -0.39, "P": -0.37, "Ti": -2.2, "Pt": -0.28}, "cells": [{"contact_face": "(110)", "contact_strains_percent": [2.4, 1.7], "area_angstrom2": 72.2, "formula": "As22In41P20Pt69Ti9", "electron_barrier_eV": 0.15, "hole_barrier_eV": 0.6, "interface_energy_J_per_m2": 0.12, "rough_electron_barriers_at_the_semiconductors_upper_and_lower_faces_from_the_field_in_its_middle_eV": [0.31, -0.01], "k_mesh": [4, 4, 1], "largest_force_eV_per_angstrom": 0.1, "relaxation_settled": true, "thickest_mixed_layer_angstrom": 1.2, "contact_atoms": 78, "contact_atoms_over_3.6_angstrom_from_the_semiconductors": 50, "structure_from_the_learned_potential": {"lattice_angstrom": [[8.495, 0.0, 0.0], [0.0, 8.496, 0.0], [-2.077, -4.215, 47.496]], "species": ["Ti", "Ti", "Pt", "Pt", "Ti", "Pt", "Pt", "Pt", "Pt", "P", "P", "P", "Pt", "Pt", "Pt", "Pt", "In", "Pt", "Pt", "P", "In", "In", "In", "In", "As", "As", "As", "As", "In", "In", "In", "In", "P", "P", "P", "P", "In", "In", "In", "In", "As", "As", "As", "As", "In", "In", "In", "In", "P", "P", "P", "P", "In", "In", "In", "In", "As", "As", "As", "As", "In", "In", "In", "In", "P", "P", "P", "P", "In", "In", "In", "In", "As", "As", "As", "As", "In", "In", "In", "In", "P", "P", "P", "P", "In", "In", "In", "In", "As", "As", "As", "As", "In", "In", "In", "In", "As", "As", "Pt", "Pt", "Pt", "Pt", "Pt", "Pt", "Pt", "Pt", "Pt", "Pt", "Pt", "Ti", "Ti", "Ti", "Pt", "Pt", "Pt", "Pt", "Pt", "Pt", "Pt", "Pt", "Pt", "Pt", "Pt", "Pt", "Pt", "Pt", "Pt", "Pt", "Pt", "Pt", "Pt", "Pt", "Pt", "Pt", "Ti", "Ti", "Ti", "Pt", "Pt", "Pt", "Pt", "Pt", "Pt", "Pt", "Pt", "Pt", "Pt", "Pt", "Pt", "Pt", "Pt", "Pt", "Pt", "Pt", "Pt", "Pt", "Pt", "Pt", "Pt", "Pt", "Pt"], "cartesian_positions_angstrom": [[4.824, 3.5, -16.742], [7.837, 0.586, -16.723], [4.92, 6.311, -16.693], [7.772, 6.42, -16.63], [2.107, 6.325, -16.604], [2.069, 0.55, -16.502], [7.537, 3.4, -16.524], [5.113, 0.693, -16.488], [2.12, 3.601, -16.445], [6.461, 5.039, -15.158], [6.34, 2.002, -14.998], [2.104, 2.034, -14.781], [0.354, 4.885, -14.582], [3.634, 7.816, -14.536], [0.492, 7.785, -14.49], [4.082, 4.954, -14.511], [6.304, 7.613, -14.294], [8.47, 2.038, -14.071], [4.23, 2.171, -14.069], [2.167, 6.106, -13.814], [0.036, 3.897, -12.104], [4.169, 0.336, -12.072], [0.054, 0.278, -12.022], [4.218, 3.943, -12.038], [6.39, 4.266, -10.57], [6.35, 0.05, -10.548], [2.108, 4.201, -10.493], [2.132, 0.008, -10.452], [6.37, 6.4, -8.99], [6.371, 2.16, -8.954], [2.123, 6.34, -8.956], [2.123, 2.124, -8.901], [8.495, 6.372, -7.501], [8.495, 2.124, -7.501], [4.247, 6.372, -7.501], [4.247, 2.124, -7.501], [0.0, 0.0, -6.048], [8.495, 4.248, -6.048], [4.247, 0.0, -6.048], [4.247, 4.248, -6.048], [6.371, 8.496, -4.501], [6.371, 4.248, -4.501], [2.124, 8.496, -4.501], [2.124, 4.248, -4.501], [6.371, 6.372, -2.952], [6.371, 2.124, -2.952], [2.124, 6.372, -2.952], [2.124, 2.124, -2.952], [8.495, 6.372, -1.5], [8.495, 2.124, -1.5], [4.247, 6.372, -1.5], [4.247, 2.124, -1.5], [0.0, 0.0, -0.047], [8.495, 4.248, -0.047], [4.247, 0.0, -0.047], [4.247, 4.248, -0.047], [6.371, 8.496, 1.5], [6.371, 4.248, 1.5], [2.124, 8.496, 1.5], [2.124, 4.248, 1.5], [6.371, 6.372, 3.048], [6.371, 2.124, 3.048], [2.124, 6.372, 3.048], [2.124, 2.124, 3.048], [8.495, 6.372, 4.501], [8.495, 2.124, 4.501], [4.247, 6.372, 4.501], [4.247, 2.124, 4.501], [0.0, 0.0, 5.954], [8.495, 4.248, 5.954], [4.247, 0.0, 5.954], [4.247, 4.248, 5.954], [6.371, 8.496, 7.501], [6.371, 4.248, 7.501], [2.124, 8.496, 7.501], [2.124, 4.248, 7.501], [6.395, 6.372, 9.068], [6.408, 2.124, 9.038], [2.091, 6.373, 9.067], [2.078, 2.125, 9.037], [4.244, 2.119, 10.392], [4.243, 6.367, 10.47], [-0.003, 2.118, 10.55], [8.492, 6.368, 10.593], [4.235, 0.036, 11.854], [4.255, 4.202, 11.855], [0.0, 4.224, 12.064], [8.491, 0.015, 12.067], [2.232, 4.111, 13.527], [6.257, 0.104, 13.529], [6.276, 4.178, 13.536], [2.217, 0.038, 13.539], [5.789, 6.398, 14.919], [2.711, 6.309, 14.92], [5.841, 2.135, 15.301], [2.652, 2.076, 15.301], [0.03, 7.991, 15.907], [8.473, 4.716, 15.908], [4.249, 6.352, 17.162], [7.083, 6.328, 17.273], [1.421, 6.377, 17.274], [4.237, 3.499, 17.335], [4.262, 0.708, 17.337], [7.053, 3.46, 17.391], [1.448, 0.745, 17.394], [7.032, 0.695, 17.4], [1.468, 3.511, 17.404], [5.585, 7.674, 19.229], [2.912, 5.026, 19.229], [5.626, 4.908, 19.26], [2.869, 7.791, 19.262], [8.494, 2.101, 19.3], [8.441, 4.899, 19.312], [0.056, 7.801, 19.313], [5.683, 2.136, 19.335], [2.815, 2.069, 19.337], [4.248, 6.349, 21.153], [7.067, 3.52, 21.168], [1.43, 0.683, 21.169], [4.264, 3.564, 21.216], [7.096, 0.703, 21.193], [1.458, 6.365, 21.177], [7.038, 6.334, 21.177], [1.4, 3.5, 21.194], [4.233, 0.639, 21.217], [2.816, 2.082, 23.192], [5.649, 7.741, 23.188], [8.477, 4.92, 23.171], [0.02, 7.78, 23.17], [2.848, 4.958, 23.19], [5.682, 2.121, 23.192], [5.665, 4.94, 23.216], [0.001, 2.101, 23.208], [2.833, 7.759, 23.216], [7.081, 3.52, 25.079], [1.413, 0.678, 25.079], [4.249, 6.348, 25.094], [7.046, 6.315, 25.09], [1.377, 3.48, 25.082], [4.212, 0.641, 25.094], [4.287, 3.562, 25.095], [7.119, 0.72, 25.085], [1.446, 6.388, 25.09], [5.687, 4.935, 26.975], [0.003, 2.101, 26.957], [2.812, 7.759, 26.969], [5.692, 2.116, 26.979], [0.002, 7.776, 26.997], [2.842, 4.95, 26.991], [8.487, 4.922, 26.991], [2.807, 2.084, 26.975], [5.653, 7.743, 27.003], [4.216, 0.644, 28.928], [7.063, 6.342, 29.064], [1.407, 3.512, 29.001], [1.416, 6.359, 29.03], [4.29, 3.561, 28.945], [7.102, 0.688, 29.019], [7.142, 3.499, 29.011], [1.359, 0.684, 29.019], [4.237, 6.336, 28.997]]}, "structure_relaxed_in_r2scan": {"lattice_angstrom": [[8.495, 0.0, 0.0], [0.0, 8.496, 0.0], [-2.087, -4.22, 47.425]], "species": ["Ti", "Ti", "Pt", "Pt", "Ti", "Pt", "Pt", "Pt", "Pt", "P", "P", "P", "Pt", "Pt", "Pt", "Pt", "In", "Pt", "Pt", "P", "In", "In", "In", "In", "As", "As", "As", "As", "In", "In", "In", "In", "P", "P", "P", "P", "In", "In", "In", "In", "As", "As", "As", "As", "In", "In", "In", "In", "P", "P", "P", "P", "In", "In", "In", "In", "As", "As", "As", "As", "In", "In", "In", "In", "P", "P", "P", "P", "In", "In", "In", "In", "As", "As", "As", "As", "In", "In", "In", "In", "P", "P", "P", "P", "In", "In", "In", "In", "As", "As", "As", "As", "In", "In", "In", "In", "As", "As", "Pt", "Pt", "Pt", "Pt", "Pt", "Pt", "Pt", "Pt", "Pt", "Pt", "Pt", "Ti", "Ti", "Ti", "Pt", "Pt", "Pt", "Pt", "Pt", "Pt", "Pt", "Pt", "Pt", "Pt", "Pt", "Pt", "Pt", "Pt", "Pt", "Pt", "Pt", "Pt", "Pt", "Pt", "Pt", "Pt", "Ti", "Ti", "Ti", "Pt", "Pt", "Pt", "Pt", "Pt", "Pt", "Pt", "Pt", "Pt", "Pt", "Pt", "Pt", "Pt", "Pt", "Pt", "Pt", "Pt", "Pt", "Pt", "Pt", "Pt", "Pt", "Pt", "Pt"], "cartesian_positions_angstrom": [[4.849, 3.492, -16.783], [7.826, 0.597, -16.757], [4.939, 6.288, -16.696], [7.775, 6.413, -16.635], [2.111, 6.339, -16.65], [2.042, 0.568, -16.463], [7.546, 3.392, -16.534], [5.102, 0.716, -16.49], [2.152, 3.6, -16.435], [6.423, 5.033, -15.232], [6.359, 2.012, -14.999], [2.104, 2.064, -14.756], [0.426, 4.925, -14.622], [3.627, 7.756, -14.577], [0.465, 7.746, -14.48], [4.043, 4.955, -14.514], [6.296, 7.613, -14.292], [8.475, 2.011, -14.072], [4.238, 2.179, -14.102], [2.165, 6.135, -13.705], [0.034, 3.875, -12.134], [4.183, 0.332, -12.116], [0.049, 0.252, -12.025], [4.198, 3.914, -12.043], [6.386, 4.267, -10.583], [6.345, 0.033, -10.542], [2.093, 4.211, -10.493], [2.148, 0.004, -10.469], [6.37, 6.387, -8.984], [6.372, 2.156, -8.965], [2.124, 6.344, -8.953], [2.123, 2.122, -8.917], [8.495, 6.372, -7.501], [8.495, 2.124, -7.501], [4.247, 6.372, -7.501], [4.247, 2.124, -7.501], [0.0, 0.0, -6.048], [8.495, 4.248, -6.048], [4.247, 0.0, -6.048], [4.247, 4.248, -6.048], [6.371, 8.496, -4.501], [6.371, 4.248, -4.501], [2.124, 8.496, -4.501], [2.124, 4.248, -4.501], [6.371, 6.372, -2.952], [6.371, 2.124, -2.952], [2.124, 6.372, -2.952], [2.124, 2.124, -2.952], [8.495, 6.372, -1.5], [8.495, 2.124, -1.5], [4.247, 6.372, -1.5], [4.247, 2.124, -1.5], [0.0, 0.0, -0.047], [8.495, 4.248, -0.047], [4.247, 0.0, -0.047], [4.247, 4.248, -0.047], [6.371, 8.496, 1.5], [6.371, 4.248, 1.5], [2.124, 8.496, 1.5], [2.124, 4.248, 1.5], [6.371, 6.372, 3.048], [6.371, 2.124, 3.048], [2.124, 6.372, 3.048], [2.124, 2.124, 3.048], [8.495, 6.372, 4.501], [8.495, 2.124, 4.501], [4.247, 6.372, 4.501], [4.247, 2.124, 4.501], [0.0, 0.0, 5.954], [8.495, 4.248, 5.954], [4.247, 0.0, 5.954], [4.247, 4.248, 5.954], [6.371, 8.496, 7.501], [6.371, 4.248, 7.501], [2.124, 8.496, 7.501], [2.124, 4.248, 7.501], [6.394, 6.371, 9.068], [6.409, 2.122, 9.04], [2.098, 6.372, 9.068], [2.084, 2.125, 9.04], [4.246, 2.119, 10.397], [4.246, 6.367, 10.479], [-0.001, 2.121, 10.546], [8.493, 6.369, 10.585], [4.241, 0.039, 11.867], [4.252, 4.199, 11.867], [-0.012, 4.224, 12.059], [8.505, 0.017, 12.059], [2.221, 4.095, 13.534], [6.271, 0.131, 13.536], [6.267, 4.182, 13.55], [2.226, 0.044, 13.549], [5.822, 6.424, 14.972], [2.673, 6.295, 14.971], [5.858, 2.142, 15.371], [2.637, 2.076, 15.369], [0.02, 8.002, 15.951], [8.475, 4.7, 15.95], [4.249, 6.35, 17.197], [7.093, 6.317, 17.359], [1.403, 6.387, 17.359], [4.228, 3.499, 17.389], [4.265, 0.7, 17.391], [7.053, 3.475, 17.462], [1.442, 0.734, 17.463], [7.035, 0.698, 17.472], [1.46, 3.51, 17.471], [5.581, 7.689, 19.266], [2.916, 5.014, 19.263], [5.62, 4.921, 19.303], [2.875, 7.781, 19.303], [8.494, 2.103, 19.375], [8.454, 4.908, 19.359], [0.042, 7.796, 19.358], [5.677, 2.133, 19.357], [2.818, 2.074, 19.358], [4.248, 6.35, 21.159], [7.063, 3.521, 21.18], [1.434, 0.685, 21.181], [4.261, 3.565, 21.242], [7.102, 0.707, 21.232], [1.464, 6.364, 21.212], [7.034, 6.339, 21.211], [1.396, 3.5, 21.23], [4.234, 0.64, 21.241], [2.819, 2.08, 23.186], [5.64, 7.736, 23.181], [8.47, 4.915, 23.166], [0.026, 7.785, 23.164], [2.857, 4.964, 23.184], [5.683, 2.123, 23.188], [5.665, 4.942, 23.217], [0.001, 2.102, 23.204], [2.836, 7.761, 23.221], [7.089, 3.516, 25.071], [1.411, 0.689, 25.066], [4.25, 6.35, 25.076], [7.047, 6.318, 25.066], [1.381, 3.478, 25.064], [4.215, 0.64, 25.074], [4.29, 3.564, 25.07], [7.119, 0.723, 25.069], [1.445, 6.387, 25.064], [5.691, 4.933, 26.933], [0.007, 2.1, 26.94], [2.802, 7.761, 26.926], [5.696, 2.124, 26.942], [0.001, 7.774, 26.952], [2.842, 4.952, 26.947], [8.482, 4.927, 26.949], [2.808, 2.078, 26.938], [5.658, 7.736, 26.958], [4.219, 0.63, 28.854], [7.057, 6.34, 29.038], [1.415, 3.53, 28.945], [1.411, 6.358, 28.996], [4.296, 3.569, 28.885], [7.101, 0.677, 28.956], [7.147, 3.508, 28.973], [1.354, 0.678, 28.974], [4.23, 6.332, 28.924]]}}], "notes_on_the_results": {"notes": ["at electron barriers under 0.10 eV the Fermi level is inside r²SCAN's own conduction band, whose electrons may hold the barrier up", "the search could add or remove atoms at the chemical potentials given, as if from a reservoir, and the interface energy includes what that gained; had the two crystals been their only source, with pure elements left over or the alloy's proportions shifted, the same cells would give 0.25 J/m², or less if those elements reacted in turn", "along (001) this ordered alloy is a stack of pure planes, and the search tried only three of each face's four endings, so which parent compound's layer meets the contact, and a surplus of up to a plane, may come from that limit or from only a slight preference"]}, "run_times": ["structure search with the learned potential PET-MAD (161 atoms): 980 s on 16 vCPUs (AMD EPYC).", "r²SCAN relaxation in our DFT code (161 atoms): 267 s on 16 vCPUs (AMD EPYC).", "r²SCAN single point in our DFT code (161 atoms): 408 s on 60 vCPUs (AMD EPYC)."]}